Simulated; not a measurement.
{"material": "amorphous SiO₂/largely crystalline HfO₂ with an oxide layer of 75% W and 25% Sr", "family": "dipole layers between amorphous silica and largely crystalline hafnia", "design": {"dopant": "W", "codopant": "Sr", "share": 25}, "added_cations_1e14_per_cm2": {"Sr": 1.81, "W": 5.44}, "method": "Learned potentials made this structure. NEP89 quenched the two films, and PET-MAD relaxed them, and then, with every mass set to 25 u, melted the middle of the stack at 5000 K, held it at 3200 K for 4.5 ps, cooled it to 1400 K in 9 ps and then to 100 K, and relaxed it. r²SCAN at 500 eV (PAW, Γ point, dipole correction) then relaxed it for up to 12 steps, towards 0.12 eV/Å. Atoms tagged 0 stayed where the potentials put them, and those tagged 2 moved as one body. The undoped stacks' and crystalline oxides' values were calculated beforehand in the DFT code, with the same PAW files. A threshold shift is the vacuum step of a blank, which is the same stack with a layer of HfO₂, less this stack's.", "check_against_measurements": "This method missed its check: for six elements, differences between mean shifts were 0.32 V off, where 0.25 was allowed and predicting no change gives 0.44. That supports a large change's direction, and not its size. The other quantities are unchecked. Measured with Sr alone, in other stacks: the most negative of five caps of unknown dose (Kirsch et al., Applied Physics Letters, 2008), whose shifts were 0.25 to 0.6 V in size (Sivasubramani et al., VLSI Symposium 2007). No measured shift was compared for W.", "limits": "There is no silicon channel, gate metal or fixed charge, and the layer was put at the interface by hand. The potentials have no explicit long-range electrostatics. PET-MAD's energies favour large dipoles more than r²SCAN's do, so it probably exaggerates differences between layers. The slab's free faces can set its gap. The melt's height is fixed by an assumed volume for each oxide, which the added thickness mostly repeats.", "note": "This is one small glass. Its step scatters from glass to glass by 0.6 to 1.2 V, depending on the layer, so only the mean of many is a prediction. A state's shares are as the DFT code divides it among the atoms, and another division would give other shares.", "zero_of_the_shifts": "The blank only adds HfO₂ to HfO₂, which should shift nothing, yet its vacuum step lies 0.26 ± 0.05 V from that of the stack with no layer, for an unknown cause. So the zero of these shifts is unsure by about that much, and those from the blank were mostly more negative than the measured ones.", "threshold_shift_of_all_cells_V": {"mean": -0.501, "standard_error": 0.077, "cells": 128, "mean_from_the_stack_with_no_layer": -0.236}, "r2SCAN": {"vacuum_step_hafnia_less_silica_eV": -1.093, "slab_gap_eV": 2.66, "highest_filled_state_shares": {"O": 0.96, "Si": 0.0, "Hf": 0.04, "W": 0.0, "Sr": 0.0}, "lowest_empty_state_shares": {"O": 0.38, "Si": 0.0, "Hf": 0.02, "W": 0.59, "Sr": 0.0}, "threshold_shift_V": -0.478, "largest_force_left_eV_per_angstrom": 0.246, "dopants": {"Sr": {"effective_coordination_number": 4.65, "oxygen_bond_angstrom": 2.569, "share_of_its_oxygens_on_Si": 0.27, "share_of_its_oxygens_on_Hf": 0.36}, "W": {"effective_coordination_number": 4.43, "oxygen_bond_angstrom": 1.83, "share_of_its_oxygens_on_Si": 0.04, "share_of_its_oxygens_on_Hf": 0.56}}, "Si_O_Si_bridges": 47, "oxygens_on_one_Si": 2, "O_O_bonds": 0}, "structure_from_the_learned_potentials": {"cell_angstrom": [10.5, 10.5, 30.0], "elements": "O Si Si O O Si Si O O Si O O O O O O Si Si O O O O O Si O O O O O Si O O Si Si Si O O O O O Si O Si O O Si O Si O O O O O O Si Si Si O Si O Si O O O O O Si Si Si O O O O O O O Hf O O Hf Hf O Hf O Hf O O Hf O O O Hf O O Hf O Hf O O Hf O O O O Hf O O O Hf Hf O O O Hf O Hf O Hf O O O Hf O Hf O Hf O O O Hf O O Hf O O Hf O Hf O O O Hf O O O O W O O W W W O O O O O O O Sr O O O O O Sr O O W O W O", "tags": "0111011010010010000011001111000001011000110100110100011000110100110110001221211212112121121222211112112222122112222121112112211212111221221121221111111111111111111111111111", "positions_angstrom": [[3.617, 1.126, 7.198], [0.256, 1.024, 11.531], [7.952, 0.75, 11.622], [7.973, 0.891, 10.006], [2.63, 7.328, 5.371], [6.98, 5.66, 11.436], [3.034, 1.52, 11.272], [6.095, 4.151, 5.608], [7.462, 6.91, 12.424], [1.507, 3.139, 5.994], [9.418, 0.23, 5.825], [2.149, 8.458, 9.822], [2.141, 4.634, 5.755], [0.182, 6.115, 5.817], [6.064, 2.903, 9.988], [10.441, 2.784, 5.661], [6.279, 2.517, 5.798], [1.749, 6.162, 6.147], [7.219, 9.412, 6.676], [8.988, 1.961, 7.748], [3.179, 10.427, 11.552], [9.328, 1.575, 12.144], [2.459, 2.173, 5.097], [8.832, 9.543, 6.777], [6.333, 4.315, 12.148], [4.488, 8.299, 10.954], [9.022, 7.719, 10.51], [2.118, 8.14, 12.364], [9.32, 8.074, 6.381], [2.61, 7.685, 8.466], [4.846, 8.746, 6.138], [6.202, 2.205, 7.397], [6.778, 5.261, 6.598], [8.547, 8.104, 12.006], [9.443, 6.507, 6.753], [0.041, 1.033, 9.917], [6.707, 1.617, 12.182], [1.699, 2.822, 7.588], [9.465, 6.393, 8.384], [7.808, 2.2, 5.346], [0.766, 8.727, 13.049], [5.916, 6.232, 10.39], [3.26, 8.761, 5.914], [0.293, 5.634, 10.752], [5.09, 1.649, 5.081], [9.194, 1.832, 6.123], [2.919, 1.635, 9.677], [2.976, 8.849, 11.174], [9.324, 9.931, 8.276], [8.326, 5.186, 10.653], [3.969, 6.852, 8.78], [2.619, 8.9, 7.392], [6.53, 4.688, 8.098], [0.47, 10.103, 12.243], [5.809, 2.851, 11.58], [3.077, 2.262, 8.225], [6.088, 8.315, 7.044], [6.265, 6.781, 6.554], [9.533, 6.219, 10.007], [1.543, 1.974, 11.852], [3.602, 1.123, 5.567], [4.236, 2.456, 11.834], [8.343, 5.433, 6.254], [1.749, 6.509, 7.754], [7.998, 9.659, 12.006], [9.915, 6.33, 16.503], [5.746, 3.326, 8.475], [9.214, 0.879, 8.961], [5.133, 7.449, 9.725], [5.972, 8.356, 8.676], [3.092, 10.142, 5.064], [4.138, 3.494, 8.325], [9.346, 9.647, 20.977], [0.218, 7.944, 22.912], [0.267, 9.695, 24.867], [6.614, 9.728, 21.192], [1.633, 9.693, 23.392], [3.87, 8.619, 15.039], [3.908, 8.005, 19.116], [6.882, 2.686, 23.411], [10.417, 7.922, 20.884], [5.471, 0.941, 22.922], [3.111, 2.768, 18.906], [4.059, 9.673, 21.096], [9.474, 4.437, 24.503], [9.217, 2.889, 20.653], [8.326, 9.691, 24.933], [0.159, 4.479, 20.684], [4.353, 0.087, 16.441], [7.993, 4.436, 23.124], [1.379, 6.172, 21.138], [6.882, 6.187, 23.41], [3.069, 9.691, 24.927], [8.328, 6.19, 24.932], [1.633, 2.692, 23.39], [6.599, 6.229, 21.261], [2.637, 9.76, 19.607], [4.091, 6.215, 21.016], [2.107, 0.828, 15.038], [6.885, 9.688, 23.406], [1.372, 9.766, 21.27], [1.275, 8.077, 19.41], [5.512, 2.686, 24.883], [5.466, 4.436, 22.924], [1.632, 6.193, 23.392], [2.748, 7.944, 23.108], [4.123, 2.744, 20.778], [7.996, 7.938, 23.119], [9.472, 7.939, 24.502], [5.173, 0.936, 20.806], [3.922, 0.792, 19.167], [5.468, 7.932, 22.924], [8.326, 2.686, 24.936], [9.474, 0.94, 24.501], [5.513, 6.185, 24.883], [0.416, 7.723, 17.587], [0.216, 4.442, 22.911], [5.187, 7.925, 20.808], [9.906, 1.226, 15.712], [9.31, 6.219, 21.113], [0.269, 2.692, 24.868], [0.096, 1.004, 20.745], [6.645, 2.518, 21.249], [4.215, 4.44, 24.505], [5.511, 9.689, 24.874], [2.684, 6.118, 19.379], [6.633, 7.912, 19.329], [2.75, 0.941, 23.106], [1.974, 6.509, 17.552], [4.215, 7.94, 24.505], [7.448, 5.836, 17.494], [6.946, 4.311, 19.658], [7.893, 9.658, 19.559], [2.746, 4.445, 23.109], [0.268, 6.19, 24.869], [7.926, 6.199, 19.601], [0.221, 0.946, 22.911], [4.216, 0.939, 24.503], [8.118, 3.103, 17.878], [1.145, 2.694, 21.331], [7.999, 0.939, 23.116], [5.237, 4.501, 20.796], [3.07, 2.692, 24.919], [3.069, 6.194, 24.924], [1.667, 4.246, 19.342], [8.125, 9.534, 14.746], [7.778, 2.51, 19.528], [4.898, 2.692, 17.61], [6.61, 1.019, 19.269], [2.586, 9.678, 15.599], [0.878, 2.405, 15.877], [8.892, 4.874, 16.879], [10.432, 3.558, 16.871], [2.3, 2.5, 16.993], [1.023, 3.346, 14.414], [9.022, 0.937, 19.274], [9.979, 9.354, 16.755], [2.096, 9.286, 17.282], [1.171, 8.875, 14.625], [5.458, 8.118, 17.131], [7.122, 1.273, 16.073], [9.872, 7.893, 12.974], [8.513, 4.413, 15.241], [7.478, 9.631, 17.466], [4.108, 4.663, 19.042], [10.106, 4.371, 12.647], [1.431, 0.952, 19.29], [9.548, 5.062, 18.916], [8.586, 10.365, 16.158], [9.229, 7.898, 19.039], [5.327, 1.616, 16.256], [4.816, 2.367, 14.813]]}, "structure_after_r2SCAN": {"cell_angstrom": [10.5, 10.5, 30.0], "elements": "O Si Si O O Si Si O O Si O O O O O O Si Si O O O O O Si O O O O O Si O O Si Si Si O O O O O Si O Si O O Si O Si O O O O O O Si Si Si O Si O Si O O O O O Si Si Si O O O O O O O Hf O O Hf Hf O Hf O Hf O O Hf O O O Hf O O Hf O Hf O O Hf O O O O Hf O O O Hf Hf O O O Hf O Hf O Hf O O O Hf O Hf O Hf O O O Hf O O Hf O O Hf O Hf O O O Hf O O O O W O O W W W O O O O O O O Sr O O O O O Sr O O W O W O", "tags": "0111011010010010000011001111000001011000110100110100011000110100110110001221211212112121121222211112112222122112222121112112211212111221221121221111111111111111111111111111", "positions_angstrom": [[3.617, 1.126, 7.198], [0.259, 1.058, 11.476], [7.954, 0.764, 11.601], [7.962, 0.89, 9.986], [2.63, 7.328, 5.371], [7.039, 5.707, 11.43], [3.032, 1.548, 11.253], [6.095, 4.151, 5.608], [7.527, 6.964, 12.413], [1.507, 3.139, 5.994], [9.418, 0.23, 5.825], [2.154, 8.464, 9.824], [2.141, 4.634, 5.755], [0.182, 6.115, 5.817], [6.076, 2.917, 9.988], [10.441, 2.784, 5.661], [6.279, 2.517, 5.798], [1.749, 6.162, 6.147], [7.219, 9.412, 6.676], [8.988, 1.961, 7.748], [3.178, 10.456, 11.55], [9.33, 1.602, 12.085], [2.459, 2.173, 5.097], [8.832, 9.543, 6.777], [6.397, 4.349, 12.106], [4.479, 8.31, 10.949], [9.135, 7.777, 10.532], [2.123, 8.196, 12.391], [9.32, 8.074, 6.381], [2.61, 7.685, 8.466], [4.846, 8.746, 6.138], [6.202, 2.205, 7.397], [6.778, 5.261, 6.598], [8.628, 8.151, 12.018], [9.443, 6.507, 6.753], [0.042, 1.05, 9.871], [6.708, 1.625, 12.17], [1.699, 2.822, 7.588], [9.465, 6.393, 8.384], [7.808, 2.2, 5.346], [0.822, 8.852, 13.108], [5.957, 6.275, 10.398], [3.26, 8.761, 5.914], [0.394, 5.699, 10.65], [5.09, 1.649, 5.081], [9.194, 1.832, 6.123], [2.925, 1.61, 9.658], [2.974, 8.872, 11.179], [9.324, 9.931, 8.276], [8.39, 5.264, 10.641], [3.969, 6.852, 8.78], [2.619, 8.9, 7.392], [6.53, 4.688, 8.098], [0.509, 10.159, 12.198], [5.82, 2.884, 11.587], [3.077, 2.262, 8.225], [6.088, 8.315, 7.044], [6.265, 6.781, 6.554], [9.598, 6.282, 9.991], [1.528, 2.035, 11.769], [3.602, 1.123, 5.567], [4.239, 2.482, 11.796], [8.343, 5.433, 6.254], [1.749, 6.509, 7.754], [7.987, 9.67, 11.982], [10.275, 7.044, 15.93], [5.746, 3.326, 8.475], [9.204, 0.879, 8.95], [5.131, 7.459, 9.729], [5.972, 8.356, 8.676], [3.092, 10.142, 5.064], [4.138, 3.494, 8.325], [9.69, 10.329, 20.359], [0.524, 8.629, 22.287], [0.572, 10.38, 24.242], [6.946, 10.411, 20.548], [1.938, 10.378, 22.767], [4.148, 9.198, 14.325], [4.276, 8.657, 18.505], [7.187, 3.371, 22.785], [10.77, 8.598, 20.227], [5.776, 1.626, 22.297], [3.487, 3.469, 18.33], [4.396, 10.35, 20.475], [9.779, 5.122, 23.877], [9.561, 3.563, 20.013], [8.631, 10.376, 24.307], [0.517, 5.151, 20.074], [4.755, 0.712, 15.753], [8.298, 5.121, 22.499], [1.711, 6.868, 20.498], [7.187, 6.872, 22.785], [3.374, 10.376, 24.301], [8.633, 6.876, 24.307], [1.938, 3.377, 22.764], [6.924, 6.907, 20.641], [2.972, 10.444, 18.979], [4.414, 6.894, 20.408], [2.437, 1.318, 14.32], [7.19, 10.373, 22.781], [1.694, 10.415, 20.631], [1.619, 8.733, 18.73], [5.817, 3.372, 24.258], [5.772, 5.121, 22.299], [1.937, 6.878, 22.767], [3.053, 8.629, 22.483], [4.481, 3.433, 20.161], [8.302, 8.623, 22.494], [9.777, 8.624, 23.877], [5.518, 1.6, 20.181], [4.266, 1.479, 18.56], [5.773, 8.617, 22.298], [8.632, 3.371, 24.31], [9.779, 1.625, 23.876], [5.818, 6.87, 24.258], [0.912, 8.455, 16.809], [0.522, 5.127, 22.286], [5.517, 8.608, 20.191], [10.311, 2.02, 15.199], [9.652, 6.878, 20.51], [0.574, 3.378, 24.243], [0.417, 1.673, 20.116], [6.993, 3.209, 20.62], [4.52, 5.126, 23.879], [5.817, 10.374, 24.248], [3.035, 6.822, 18.766], [6.969, 8.563, 18.719], [3.056, 1.626, 22.481], [2.411, 7.207, 16.88], [4.52, 8.625, 23.879], [7.808, 6.538, 16.861], [7.279, 4.995, 19.024], [8.257, 10.299, 18.942], [3.052, 5.13, 22.483], [0.573, 6.876, 24.244], [8.283, 6.892, 19.018], [0.526, 1.631, 22.285], [4.522, 1.624, 23.878], [8.52, 3.803, 17.267], [1.482, 3.375, 20.701], [8.304, 1.624, 22.49], [5.577, 5.201, 20.178], [3.375, 3.377, 24.294], [3.375, 6.879, 24.298], [2.037, 4.936, 18.727], [8.885, 10.2, 14.364], [8.108, 3.2, 18.912], [5.326, 3.345, 17.04], [6.942, 1.735, 18.624], [3.046, 10.328, 15.074], [1.305, 3.122, 15.39], [9.279, 5.576, 16.347], [10.973, 4.357, 16.342], [2.782, 2.985, 16.418], [1.585, 3.98, 13.909], [9.334, 1.614, 18.644], [10.384, 10.331, 16.65], [2.61, 10.046, 16.798], [1.361, 9.213, 14.642], [5.896, 8.572, 16.512], [7.522, 1.963, 15.483], [9.928, 8.007, 13.039], [8.969, 4.984, 14.721], [7.768, 10.296, 16.868], [4.477, 5.362, 18.408], [10.195, 4.366, 12.433], [1.758, 1.63, 18.689], [9.905, 5.729, 18.3], [9.033, 11.13, 15.773], [9.538, 8.556, 18.461], [5.73, 2.277, 15.686], [5.237, 3.096, 14.274]]}, "run_times": ["melt and quench of 2 cells with the learned potential PET-MAD, 64 runs (172 atoms): 2,326 to 5,954 s each on 4 vCPUs (AMD EPYC, Intel Xeon).", "r²SCAN relaxation, 128 runs (172 atoms): 147 to 1,812 s each on 16 vCPUs (AMD EPYC, Intel Xeon).", "HSE06 single point, 4 runs (172 atoms): 486 to 867 s each on 16 vCPUs (AMD EPYC, Intel Xeon)."]}